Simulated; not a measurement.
{"formula": "La4SnAs2Te", "space_group": "P2/m", "property": "plasma frequency and Fermi velocity", "method": {"name": "r²SCAN+rVV10", "program": "The DFT code and BoltzTraP2 26.3.1", "known_error": "In our tests on 28 metals, its plasma frequencies missed the measured ones by 13% in the median and were mostly too high, most of all in the magnets Fe and FeSn, at 1.7 and 2.6 times the measured."}, "notes": ["BoltzTraP2 interpolated the bands from 241 irreducible k-points. The sums over the Fermi surface are at 300 K, without spin–orbit coupling. The plasma frequency is Drude's, unscreened. All electrons are taken to have one mean free path λ, which isn't calculated. Correlations that make electrons heavier are left out."], "values": {"plasma_frequency_eV": 1.73, "rms_fermi_velocity_1e5_m_per_s": 4.0, "resistivity_times_mean_free_path_1e-16_ohm_m2": 69.8, "lowest_plasma_frequency_eV": 1.42, "highest_plasma_frequency_eV": 1.93, "resistivity_times_mean_free_path_along_best_axis_1e-16_ohm_m2": 50.8, "resistivity_times_mean_free_path_along_worst_axis_1e-16_ohm_m2": 92.7}, "structure": {"cell": {"a": 7.768, "b": 4.426, "c": 7.839, "beta": 108.79}, "sites": [["La", "2m", 0.2381, 0, 0.7297], ["La", "2n", 0.2544, 0.5, 0.2672], ["Sn", "1a", 0, 0, 0], ["As", "1f", 0, 0.5, 0.5], ["As", "1g", 0.5, 0, 0.5], ["Te", "1e", 0.5, 0.5, 0]], "relaxed_in": "r²SCAN+rVV10", "starting_structure": "a calculated one from the Alexandria database"}, "ground_state": {"method": "r²SCAN+rVV10", "program": "dft", "energy_above_hull_meV_per_atom": 38, "magnetic_order": "none"}, "notes_on_the_results": {"notes": ["The plasma frequency is 1.93 eV along b, 1.81 at 4° from [10−1] and 1.42 at 4° from [101], with a root mean square of 1.73. On their own k-mesh, these sums have 0.23 states per eV and atom at the Fermi level.", "The resistivity times λ is 50.8 × 10⁻¹⁶ Ω m² along b, 80.1 at 11° from [10−1] and 92.7 at 11° from [101], with a harmonic mean of 69.8."]}, "run_times": {"this_property": ["r²SCAN+rVV10 single point with band energies, 3 runs (8 atoms, 168 k-points): from 15 s (bands at 88 k-points) to 16 s (bands at 320 k-points) on 16 vCPUs (AMD EPYC), summing to 46 s.", "BoltzTraP2, band interpolation and Boltzmann transport, 2 runs (8 atoms, 5 bands): 3 s (88 irreducible k-points) and 3 s (241 irreducible k-points) on 4 vCPUs (AMD EPYC).", "Together these used 13 vCPU-minutes."]}}